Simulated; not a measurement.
{"formula": "RbNdMnTe3", "space_group": "Cmcm", "property": "refractive index and optical absorption", "method": {"name": "r²SCAN+rVV10 by independent particles, moved to HSE06's gap, without excitons, local fields, phonons or spin–orbit coupling", "program": "our DFT code", "known_error": "We have no test on magnets or with 4f electrons held in the core, and in our tests on 54 other crystals with direct gaps over 1.2 eV, it missed the refractive index measured below the gap by 3% on average."}, "notes": ["In a magnet one shift for all transitions is crude, and those within an ion's own shell, which colour many such crystals, are missing. If p, d or f levels of Te form a band edge, spin–orbit coupling mixes them, which can brighten a weak or forbidden transition, though not one that parity forbids, and can shrink the spread between polarisations. The 4f electrons of Nd are held in the core, so every transition from or to them is missing, and the real crystal can absorb light below these onsets.", "The onsets share the error of HSE06's gap. In our tests on eight chalcogenides of divalent manganese, HSE06 missed the measured gap by 0.3 eV on average, and was about 1 eV too narrow in the one oxide.", "The remaining notes are on the crystal's structure and ground state.", "Nd is calculated as trivalent, with its 4f electrons held in the core, so their moment and levels are left out. Its PAW file is pslibrary's, regenerated with an added f projector that was set by agreement with VASP.", "Without a U, the gap in r²SCAN+rVV10 of a compound with moments on an open d shell can be several times too narrow.", "With spin–orbit coupling a gap in r²SCAN+rVV10 is usually too narrow, so it needn't be nearer the real one than the gap without.", "The ground state's values with spin–orbit coupling are our DFT code's without it, plus the changes that VASP finds in r²SCAN, since our DFT code can't add it with our PAW files that hold 4f electrons in the core.", "r²SCAN+rVV10 can choose the wrong magnetic order, or give one to a crystal that really has none."], "caution": "Some of these results are doubtful; see the notes after them.", "values": {"refractive_index_at_long_wavelengths": 2.55, "electronic_permittivity": 6.48, "refractive_index_at_589_nm": 2.95, "refractive_index_at_589_nm_by_polarisation": {"along a": 3.08, "along b": 2.64, "along c": 3.1}, "birefringence_at_long_wavelengths": 0.225, "birefringence_at_589_nm": 0.464, "abbe_number": null, "onset_of_direct_absorption_at_1_per_μm_eV": 2.33, "onset_above_band_gap_eV": 0.25, "onset_of_direct_absorption_at_10_per_μm_eV": 2.54, "direct_absorption_at_589_nm_per_μm": 0, "efficiency_of_an_ideal_solar_cell_0.5_μm_thick_by_direct_absorption_percent": 14.0}, "structure": {"cell": {"a": 4.509, "b": 15.88, "c": 11.973}, "sites": [["Rb", "4c", 0, 0.2544, 0.25], ["Nd", "4a", 0, 0, 0], ["Mn", "4c", 0, 0.5381, 0.25], ["Te", "4c", 0, 0.9353, 0.25], ["Te", "8f", 0, 0.3676, 0.5625]], "relaxed_in": "r²SCAN+rVV10", "starting_structure": "a calculated one, made by putting other elements into a structure from the Materials Project or the Crystallography Open Database and relaxing it with the learned potential PET-OMat"}, "ground_state": {"method": "r²SCAN+rVV10", "program": "our DFT code", "energy_above_hull_meV_per_atom": 2, "magnetic_order_without_4f_moments": "antiferromagnetic"}, "notes_on_the_results": {"notes": ["Every transition is moved up by 0.52 eV, which makes the least direct gap 2.22 eV, as in HSE06. The band gap in HSE06 is 2.08 eV, and without phonons nothing is absorbed between the two.", "The transition across r²SCAN+rVV10's least direct gap is forbidden or nearly so: its Kane energy 2|p|²/m is under 0.01 eV. The first transition at that point whose mean Kane energy is 1 eV or more lies 0.60 eV higher.", "Some polarisation reaches 1 per μm at 2.31 eV, and at 2.47 eV all of them do, a spread of 0.16 eV. By axis, it is first reached at 2.31 eV along a, 2.47 eV along b and 2.38 eV along c.", "Up to 9 eV, the mean ε₂, smoothed by 0.1 eV, has peaks of 7.4 at 2.9 eV, 5.7 at 4.2 eV, 8.5 at 5.4 eV and 7.6 at 7.1 eV.", "The mean index rises by 0.6781 from 656 to 486 nm, for an Abbe number of 2.9, which doesn't count, since the crystal absorbs at or near those wavelengths.", "Sunlight (AM1.5G) offers 12.9 mA/cm² above the band gap of 2.08 eV, of which a film 500 nm thick on a mirror, with no reflection at its front, absorbs 8.6 by direct transitions. With only the radiative loss of a perfect absorber with that gap, a film's efficiency would be 14.0%.", "Spin–orbit coupling, which is left out, narrows the band gap by an estimated 0.20 eV, and may move the onsets by as much. The absorption at 589 nm could then be much stronger.", "The remaining notes are on the crystal's structure and ground state.", "The ground state's band edges weren't searched for again with spin–orbit coupling, so its gap with that may be too wide."]}, "run_times": {"this_property": ["Our DFT code, HSE06 single point with band energies (24 atoms, 8 k-points, bands at 4 k-points, spin-polarised): 8.3 min on 32 vCPUs (AMD EPYC).", "Our DFT code, PBEsol+U single point (24 atoms, 4 k-points, spin-polarised): 27 s on 4 vCPUs (AMD EPYC).", "Our DFT code, HSE06 single point (24 atoms, 8 k-points, spin-polarised): 4.5 min on 32 vCPUs (AMD EPYC).", "Our DFT code, r²SCAN+rVV10 single point with independent-particle optics (24 atoms, 48 k-points, 24-point k-mesh for the optics, 351 bands, k·p interpolation between the k-points, spin-polarised): 8.8 min on 16 vCPUs (Intel Xeon).", "Our DFT code, r²SCAN+rVV10 single point with independent-particle optics (24 atoms, 48 k-points, 1 k-point for the optics, 89 empty bands, spin-polarised): 4.4 min on 16 vCPUs (Intel Xeon).", "Together these used 10 vCPU-hours."]}}